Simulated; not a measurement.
{"formula": "Cu2Al2Te3S", "space_group": "C2", "property": "point defect", "of": {"defect": "Co on Cu's site"}, "method": {"name": "DD-RSH-CAM supercell at one k-point, with the atoms held where r²SCAN+rVV10 left them after a search in PBEsol, and corrected for its size", "program": "VASP 6.6.1, with our DFT code for the band gap and the permittivities, our DFT code for the step to the valence-band top, and pydefect 0.10.1 for the correction", "known_error": "Only four levels of V to Ni in semiconductors were checked, which were 0.5 eV from measured ones on average and up to 1.2. Any check of this hybrid's levels against measurement, here or in the notes, used r²SCAN's step from the supercell's highest filled level to the valence-band top. None was repeated with the hybrid's own step, which is used here. That step is calculated in our DFT code, and is taken to be the same in VASP."}, "notes": ["Charges from +4 to −4 were calculated, in a supercell of 48 atoms whose images lie 10.9 Å apart. There, at one mean-value k-point, away from Γ, VASP relaxed 45 defect structures with PBEsol, and then, with r²SCAN+rVV10, the best at each charge that the defect held. A relaxation stops, often at its first step in the second functional, once it is predicted to gain under 4 meV more in the first or 8 meV in the second, and that gain is counted. One that runs out of steps may have up to 50 meV left. The size correction (after Kumagai and Oba) uses a static permittivity of 9.6 to 10.1 by axis.", "Where Co has a partly filled d or f shell, its levels are less sure, since its structures and spins come from semilocal functionals, and a hybrid too can misplace such a shell.", "Only the nearest neighbours are listed, so longer bonds may be left out.", "The remaining notes are on the crystal's structure and ground state.", "r²SCAN+rVV10 puts Cu's and Ag's filled d levels too high, so such a compound's gap is typically 0.6 to 1.1 eV too narrow, and can close."], "values": {"host_band_gap_eV": 2.47, "stable_charges": [1, 0], "transition_levels": [{"charges": "+1/0", "above_valence_band_eV": 1.82, "below_conduction_band_eV": 0.65}]}, "structure": {"cell": {"a": 12.879, "b": 5.823, "c": 5.836, "beta": 116.21}, "sites": [["Cu", "4c", 0.1137, 0, 0.8369], ["Al", "4c", 0.1178, 0.4522, 0.387], ["Te", "2a", 0, 0.7277, 0], ["Te", "4c", 0.2496, 0.7212, 0.7611], ["S", "2b", 0, 0.229, 0.5]], "relaxed_in": "r²SCAN+rVV10", "starting_structure": "a calculated one from the Open Quantum Materials Database"}, "ground_state": {"method": "r²SCAN+rVV10", "program": "our DFT code", "energy_above_hull_meV_per_atom": 33, "magnetic_order": "none"}, "notes_on_the_results": {"notes": ["VASP then ran DD-RSH-CAM on seven of the defect's structures and on the perfect cell, with the atoms held. Those are the states that were stable in r²SCAN or might become so, with any other spin that lay lowest in PBEsol but that neither of the two could hold, and the hybrid hasn't tested any other charge. The valence-band top is the perfect cell's highest level, moved by DD-RSH-CAM's own step from its k-point to the true top, and the gap of 2.5 eV is DD-RSH-CAM's by our DFT code. These values leave out spin–orbit coupling, which narrows the ground state's gap by 0.07 eV. The step from the perfect cell's highest filled level to the valence-band top is 0.18 eV, by two DD-RSH-CAM runs in our DFT code on r²SCAN+rVV10's structures: the perfect supercell at its one k-point, and the crystal's own cell on a k-mesh. Having only one k-point shifts that level, usually downwards through the exact exchange, and counting the step from it cancels that error. DD-RSH-CAM's share of exact exchange falls from 100% at short range to 12% at long range, which is the inverse of the crystal's electronic permittivity, and is half way between at 0.4 Å. In our tests DD-RSH-CAM gives Cu₂O its measured gap, but makes those of CuCl, CuBr and CuI 0.5 to 0.8 eV too wide.", "As the Fermi level rises through the gap, the defect's charge goes from +1 to 0. (+1/0) lies 1.82 eV above the valence-band top and 0.65 eV below the conduction-band bottom. No negative state was found to be stable in the gap.", "Counting from the valence-band top, the study from r²SCAN+rVV10's energies, in HSE06's gap of 2.1 eV, has (+1/0) at 0.61 eV. That puts (+1/0) 1.45 eV below HSE06's conduction-band bottom.", "At a charge of +1, with three unpaired electrons and 97% of the atoms' spin on one Co, it has 1 S at 2.30 Å and 3 Te at 2.58 to 2.61 Å, where Cu had 1 S at 2.29 Å and 3 Te at 2.56 to 2.61 Å. At a charge of 0, with two unpaired electrons and 98% of the atoms' spin on one Co, it has 1 S at 2.26 Å and 3 Te at 2.61 Å, where Cu had 1 S at 2.29 Å and 3 Te at 2.56 to 2.61 Å.", "In DD-RSH-CAM some of the charge is in a band at a charge of +4 and +2, so those are left out."]}, "run_times": {"this_property": ["Our DFT code, r²SCAN DFPT permittivity and Born charges with their ground state (8 atoms, 128 k-points, further k-points of its own for the field's response): 69 s on 16 vCPUs (AMD EPYC).", "Our DFT code, RPA@r²SCAN dielectric matrix at one q-point with its ground state (8 atoms, 4 k-points, 819 empty bands, 150 eV screening cutoff): 29 s on 16 vCPUs (Intel Xeon).", "Our DFT code, DD-RSH-CAM single point (8 atoms, 75 k-points): 2.6 min on 16 vCPUs (Intel Xeon).", "Our DFT code, DD-RSH-CAM's screened stand-in single point with band energies (8 atoms, 75 k-points, bands at 3 k-points): 2.0 min on 16 vCPUs (AMD EPYC).", "Our DFT code, r²SCAN single point, 2 runs (8 atoms): 8 s (48 k-points) and 55 s (200 k-points) on 4 vCPUs.", "Our DFT code, r²SCAN single point with band energies, 3 runs (8 atoms): from 7 s (48 k-points, bands at 20 k-points) to 31 s (48 k-points, bands at 106 k-points) on 4 vCPUs, summing to 51 s.", "Our DFT code, HSE06 single point with band energies (8 atoms, 75 k-points, bands at 3 k-points): 91 s on 16 vCPUs (AMD EPYC).", "Our DFT code, r²SCAN DFPT Γ-point phonons, permittivity and Born charges with their ground state (8 atoms, 128 k-points, further k-points of its own for the field's response): 1.9 min on 16 vCPUs (AMD EPYC).", "pydefect, finite-size charge corrections, 54 runs: 2 to 3 s each on 4 vCPUs, summing to 1.9 min.", "Our DFT code, DD-RSH-CAM single point of the perfect supercell for the step to the valence-band top (48 atoms, 1 k-point): 42 s on 16 vCPUs (Intel Xeon).", "Our DFT code, DD-RSH-CAM single point with band edges for the step to the valence-band top (8 atoms, 125 k-points): 62 s on 16 vCPUs (Intel Xeon).", "Its runs, timed or not, include those on the perfect crystal, and the semilocal search for the defect's structures."]}}